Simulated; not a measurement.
{"formula": "Cs2I3O8(IO3)", "space_group": "P6_3", "property": "infrared spectrum", "method": {"name": "r²SCAN, from the harmonic vibrations at Γ and the Born charges", "program": "dft", "known_error": "In our tests of r²SCAN on 200 measured infrared and Raman lines of 41 crystals, half of the frequencies were within 1.6% and nine in ten within 7%, soft ones worst, but no intensity was compared with a measurement."}, "notes": ["By symmetry, the optical modes are 17E2, seen in Raman spectra alone; 16A + 16E1, seen in both Raman and infrared spectra; and 17B, seen in neither.", "Only a few kinds of bond are examined in naming a mode's motion, so it may also stretch others.", "An imaginary frequency means that in r²SCAN the crystal would distort along that vibration.", "The lines are at their harmonic, transverse frequencies, and a negative one is imaginary. Stability away from Γ wasn't calculated. Intensities are areas, averaged over directions and for a mole of the formula as it's written. A relative one has the largest as 100, and is null where symmetry forbids the line. Brackets give the direction of the field that is absorbed. Only the main shares of the kinetic energy are given.", "The values leave out spin–orbit coupling.", "The remaining notes are on the crystal's structure and ground state.", "The gap in r²SCAN is typically 20 to 30% too narrow, by our tests."], "caution": "Some of these results are doubtful; see the notes after them.", "values": {"infrared_active_lines": 32, "strongest_line_cm-1": null, "as_calculated_for_the_unstable_structure": {"strongest_line_cm-1": null, "its_intensity_km_per_mol": null, "total_intensity_km_per_mol": 11190, "highest_polar_longitudinal_frequency_cm-1": 848, "lines": [{"frequency_cm-1": -59, "symmetry": "E1 (⊥ c)", "relative_intensity": 100, "raman_active": true, "kinetic_energy": "I 82%, O 17%"}, {"frequency_cm-1": -58, "symmetry": "E2", "relative_intensity": null, "raman_active": true, "kinetic_energy": "I 83%, O 15%"}, {"frequency_cm-1": 33, "symmetry": "E2", "relative_intensity": null, "raman_active": true, "kinetic_energy": "I 54%, Cs 25%, O 21%"}, {"frequency_cm-1": 42, "symmetry": "E2", "relative_intensity": null, "raman_active": true, "kinetic_energy": "Cs 76%, I 19%"}, {"frequency_cm-1": 49, "symmetry": "B", "relative_intensity": null, "raman_active": false, "kinetic_energy": "Cs 79%"}, {"frequency_cm-1": 49, "symmetry": "E1 (⊥ c)", "relative_intensity": 4, "raman_active": true, "kinetic_energy": "Cs 88%"}, {"frequency_cm-1": 55, "symmetry": "B", "relative_intensity": null, "raman_active": false, "kinetic_energy": "Cs 87%"}, {"frequency_cm-1": 56, "symmetry": "E2", "relative_intensity": null, "raman_active": true, "kinetic_energy": "Cs 46%, I 36%, O 18%"}, {"frequency_cm-1": 56, "symmetry": "A (∥ c)", "relative_intensity": 0, "raman_active": true, "kinetic_energy": "Cs 97%"}, {"frequency_cm-1": 59, "symmetry": "E1 (⊥ c)", "relative_intensity": 4, "raman_active": true, "kinetic_energy": "Cs 59%, I 27%"}, {"frequency_cm-1": 61, "symmetry": "A (∥ c)", "relative_intensity": 2, "raman_active": true, "kinetic_energy": "Cs 71%, I 21%"}, {"frequency_cm-1": 68, "symmetry": "E2", "relative_intensity": null, "raman_active": true, "kinetic_energy": "Cs 50%, I 33%, O 17%"}, {"frequency_cm-1": 76, "symmetry": "E1 (⊥ c)", "relative_intensity": 5, "raman_active": true, "kinetic_energy": "I 51%, O 27%, Cs 22%"}, {"frequency_cm-1": 76, "symmetry": "A (∥ c)", "relative_intensity": 0, "raman_active": true, "kinetic_energy": "I 49%, O 48%"}, {"frequency_cm-1": 82, "symmetry": "B", "relative_intensity": null, "raman_active": false, "kinetic_energy": "I 44%, O 29%, Cs 27%"}, {"frequency_cm-1": 86, "symmetry": "B", "relative_intensity": null, "raman_active": false, "kinetic_energy": "I 68%, O 28%"}, {"frequency_cm-1": 91, "symmetry": "B", "relative_intensity": null, "raman_active": false, "kinetic_energy": "O 85%"}, {"frequency_cm-1": 103, "symmetry": "E1 (⊥ c)", "relative_intensity": 1, "raman_active": true, "kinetic_energy": "I 67%, O 32%"}, {"frequency_cm-1": 106, "symmetry": "A (∥ c)", "relative_intensity": 0, "raman_active": true, "kinetic_energy": "O 76%, I 24%"}, {"frequency_cm-1": 106, "symmetry": "E2", "relative_intensity": null, "raman_active": true, "kinetic_energy": "I 61%, O 38%"}, {"frequency_cm-1": 116, "symmetry": "B", "relative_intensity": null, "raman_active": false, "kinetic_energy": "I 69%, O 30%"}, {"frequency_cm-1": 132, "symmetry": "A (∥ c)", "relative_intensity": 0, "raman_active": true, "kinetic_energy": "I 63%, O 36%"}, {"frequency_cm-1": 134, "symmetry": "E2", "relative_intensity": null, "raman_active": true, "kinetic_energy": "O 86%"}, {"frequency_cm-1": 135, "symmetry": "E1 (⊥ c)", "relative_intensity": 3, "raman_active": true, "kinetic_energy": "O 85%, I 15%"}, {"frequency_cm-1": 144, "symmetry": "A (∥ c)", "relative_intensity": 0, "raman_active": true, "kinetic_energy": "O 90%"}, {"frequency_cm-1": 149, "symmetry": "B", "relative_intensity": null, "raman_active": false, "kinetic_energy": "O 88%"}, {"frequency_cm-1": 181, "symmetry": "A (∥ c)", "relative_intensity": 0, "raman_active": true, "kinetic_energy": "O 76%, I 24%"}, {"frequency_cm-1": 181, "symmetry": "E1 (⊥ c)", "relative_intensity": 5, "raman_active": true, "kinetic_energy": "O 83%, I 17%"}, {"frequency_cm-1": 184, "symmetry": "B", "relative_intensity": null, "raman_active": false, "kinetic_energy": "O 83%, I 17%"}, {"frequency_cm-1": 185, "symmetry": "E2", "relative_intensity": null, "raman_active": true, "kinetic_energy": "O 81%, I 19%"}, {"frequency_cm-1": 210, "symmetry": "A (∥ c)", "relative_intensity": 0, "raman_active": true, "kinetic_energy": "O 54%, I 46%"}, {"frequency_cm-1": 211, "symmetry": "B", "relative_intensity": null, "raman_active": false, "kinetic_energy": "O 53%, I 47%"}, {"frequency_cm-1": 216, "symmetry": "E2", "relative_intensity": null, "raman_active": true, "kinetic_energy": "O 83%, I 17%"}, {"frequency_cm-1": 216, "symmetry": "E1 (⊥ c)", "relative_intensity": 62, "raman_active": true, "kinetic_energy": "O 85%, I 15%"}, {"frequency_cm-1": 251, "symmetry": "E1 (⊥ c)", "relative_intensity": 27, "raman_active": true, "kinetic_energy": "O 96%"}, {"frequency_cm-1": 252, "symmetry": "E2", "relative_intensity": null, "raman_active": true, "kinetic_energy": "O 95%"}, {"frequency_cm-1": 252, "symmetry": "B", "relative_intensity": null, "raman_active": false, "kinetic_energy": "O 96%"}, {"frequency_cm-1": 252, "symmetry": "A (∥ c)", "relative_intensity": 0, "raman_active": true, "kinetic_energy": "O 96%"}, {"frequency_cm-1": 295, "symmetry": "A (∥ c)", "relative_intensity": 7, "raman_active": true, "kinetic_energy": "O 87%"}, {"frequency_cm-1": 301, "symmetry": "E1 (⊥ c)", "relative_intensity": 1, "raman_active": true, "kinetic_energy": "O 92%"}, {"frequency_cm-1": 301, "symmetry": "E2", "relative_intensity": null, "raman_active": true, "kinetic_energy": "O 93%"}, {"frequency_cm-1": 303, "symmetry": "B", "relative_intensity": null, "raman_active": false, "kinetic_energy": "O 85%, I 15%"}, {"frequency_cm-1": 321, "symmetry": "E2", "relative_intensity": null, "raman_active": true, "kinetic_energy": "O 94%"}, {"frequency_cm-1": 322, "symmetry": "E1 (⊥ c)", "relative_intensity": 7, "raman_active": true, "kinetic_energy": "O 95%"}, {"frequency_cm-1": 332, "symmetry": "A (∥ c)", "relative_intensity": 16, "raman_active": true, "kinetic_energy": "O 83%, I 17%"}, {"frequency_cm-1": 354, "symmetry": "B", "relative_intensity": null, "raman_active": false, "kinetic_energy": "O 85%"}, {"frequency_cm-1": 367, "symmetry": "A (∥ c)", "relative_intensity": 3, "raman_active": true, "kinetic_energy": "O 81%, I 19%"}, {"frequency_cm-1": 379, "symmetry": "B", "relative_intensity": null, "raman_active": false, "kinetic_energy": "O 88%"}, {"frequency_cm-1": 383, "symmetry": "E2", "relative_intensity": null, "raman_active": true, "kinetic_energy": "O 89%", "motion": "stretches I–O"}, {"frequency_cm-1": 383, "symmetry": "E1 (⊥ c)", "relative_intensity": 54, "raman_active": true, "kinetic_energy": "O 89%", "motion": "stretches I–O"}, {"frequency_cm-1": 387, "symmetry": "A (∥ c)", "relative_intensity": 0, "raman_active": true, "kinetic_energy": "O 71%, I 29%"}, {"frequency_cm-1": 389, "symmetry": "B", "relative_intensity": null, "raman_active": false, "kinetic_energy": "O 68%, I 32%"}, {"frequency_cm-1": 536, "symmetry": "E1 (⊥ c)", "relative_intensity": 1, "raman_active": true, "kinetic_energy": "O 100%", "motion": "stretches I–O"}, {"frequency_cm-1": 537, "symmetry": "E2", "relative_intensity": null, "raman_active": true, "kinetic_energy": "O 100%", "motion": "stretches I–O"}, {"frequency_cm-1": 723, "symmetry": "E2", "relative_intensity": null, "raman_active": true, "kinetic_energy": "O 87%", "motion": "stretches I–O"}, {"frequency_cm-1": 735, "symmetry": "E1 (⊥ c)", "relative_intensity": 39, "raman_active": true, "kinetic_energy": "O 86%", "motion": "stretches I–O"}, {"frequency_cm-1": 754, "symmetry": "A (∥ c)", "relative_intensity": 38, "raman_active": true, "kinetic_energy": "O 92%", "motion": "stretches I–O"}, {"frequency_cm-1": 769, "symmetry": "B", "relative_intensity": null, "raman_active": false, "kinetic_energy": "O 91%", "motion": "stretches I–O"}, {"frequency_cm-1": 772, "symmetry": "A (∥ c)", "relative_intensity": 0, "raman_active": true, "kinetic_energy": "O 91%", "motion": "stretches I–O"}, {"frequency_cm-1": 781, "symmetry": "B", "relative_intensity": null, "raman_active": false, "kinetic_energy": "O 92%", "motion": "stretches I–O"}, {"frequency_cm-1": 789, "symmetry": "E2", "relative_intensity": null, "raman_active": true, "kinetic_energy": "O 87%", "motion": "stretches I–O"}, {"frequency_cm-1": 789, "symmetry": "E1 (⊥ c)", "relative_intensity": 29, "raman_active": true, "kinetic_energy": "O 87%", "motion": "stretches I–O"}, {"frequency_cm-1": 802, "symmetry": "E1 (⊥ c)", "relative_intensity": 1, "raman_active": true, "kinetic_energy": "O 90%", "motion": "stretches I–O"}, {"frequency_cm-1": 807, "symmetry": "E2", "relative_intensity": null, "raman_active": true, "kinetic_energy": "O 89%", "motion": "stretches I–O"}, {"frequency_cm-1": 823, "symmetry": "A (∥ c)", "relative_intensity": 21, "raman_active": true, "kinetic_energy": "O 90%", "motion": "stretches I–O"}, {"frequency_cm-1": 848, "symmetry": "B", "relative_intensity": null, "raman_active": false, "kinetic_energy": "O 88%", "motion": "stretches I–O"}]}}, "structure": {"cell": {"a": 7.311, "c": 13.874}, "sites": [["Cs", "2b", "1/3", "2/3", 0], ["Cs", "2b", "1/3", "2/3", 0.3722], ["I", "2a", 0, 0, 0.4262], ["I", "6c", 0.1407, 0.807, 0.6761], ["O", "2a", 0, 0, 0.1682], ["O", "2b", "1/3", "2/3", 0.6957], ["O", "6c", 0.0535, 0.6672, 0.1837], ["O", "6c", 0.0931, 0.8404, 0.8662], ["O", "6c", 0.1147, 0.7616, 0.5486]], "relaxed_in": "r²SCAN", "starting_structure": "a calculated one from the Materials Project"}, "ground_state": {"method": "r²SCAN", "program": "dft", "energy_above_hull_meV_per_atom": 0, "magnetic_order": "none"}, "notes_on_the_results": {"notes": ["The mode at 59i cm⁻¹ would give the strongest line if its frequency were real. No line or strength counts as a value, since the structure is unstable.", "The Born charges, as means over directions and each element's atoms, are 1.42 for Cs, 4.27 for I and −1.81 for O. A line's dipole needn't follow from the mean Born charges, since their principal values run from 2.26 to 7.85 for I and from −4.24 to −0.66 for O."]}, "run_times": {"this_property": ["r²SCAN DFPT Γ-point phonons, permittivity and Born charges with their ground state (34 atoms, 32 k-points, further k-points of its own for the field's response): 6.0 min on 16 vCPUs (Intel Xeon)."]}}